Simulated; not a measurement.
{"formula": "NaW2O5(AsO4)", "space_group": "P2_12_12_1", "property": "point defect", "of": {"defect": "Mo on As's site"}, "method": {"name": "r²SCAN supercell at one k-point, searched from several starting structures in PBEsol, relaxed in VASP, given its energies by single points in our DFT code, corrected for its size, and set against HSE06's band edges", "program": "VASP 6.6.1 for the supercells' structures, with our DFT code for their energies, our DFT code for the band edges and the permittivity, and pydefect 0.10.1 for the correction", "known_error": "Twenty donors' levels were 0.15 eV from measured ones on average, but the seven deeper than 0.1 eV were 0.4 off and the worst 1.4; formation energies were 0.5 eV off for Schottky and Frenkel pairs, nearly all in halides, and a like calculation of neutral oxygen vacancies was 0.8 eV off. All those tests but the oxygen vacancies' had VASP's energies for the supercells, and not our DFT code's. The cells weren't relaxed again in our DFT code, which would usually change the energies only slightly."}, "notes": ["Charges from +1 to −1 were calculated, in a supercell of 104 atoms whose images lie 9.8 Å apart. There, at one mean-value k-point, away from Γ, VASP relaxed ten defect structures with PBEsol, and then, with r²SCAN, the best at each charge that the defect held. A relaxation stops, often at its first step in the second functional, once it is predicted to gain under 4 meV more in the first or 8 meV in the second, and that gain is counted. One that runs out of steps may have up to 50 meV left. The size correction (after Kumagai and Oba) uses a static permittivity of 14 to 114 by axis.", "The remaining notes are on the crystal's structure and ground state.", "The gap in r²SCAN is typically 20 to 30% too narrow, by our tests."], "caution": "Some of these results are doubtful; see the notes after them.", "values": {"host_band_gap_eV": 3.22, "stable_charges": [1, 0], "further_charges_may_be_stable": true, "transition_levels": [{"charges": "+1/0", "above_valence_band_eV": 3.2, "below_conduction_band_eV": 0.02, "kind": "shallow donor"}], "formation_energy_with_fermi_level_at_valence_band_top_eV": {"+1": -2.04, "0": 1.16}, "formation_energy_with_fermi_level_in_mid_gap_eV": -0.43, "growth_for_these_energies": {"favours_the_defect": "most", "chemical_potentials_from_elements_at_0_K_eV": {"Mo": -4.28, "As": -1.07}, "in_equilibrium_with": ["solid WO₃ from the Materials Project", "solid As₂O₃ from the Materials Project", "solid Na₂Mo₂O₇ from the Materials Project", "solid Na₂W₄O₁₃ from the Materials Project"]}}, "structure": {"cell": {"a": 4.91, "b": 8.693, "c": 16.613}, "sites": [["Na", "4a", 0.18, 0.0179, 0.3908], ["W", "4a", 0.1116, 0.1091, 0.6547], ["W", "4a", 0.1389, 0.6178, 0.4567], ["As", "4a", 0.1308, 0.2292, 0.2293], ["O", "4a", 0.0131, 0.2709, 0.1381], ["O", "4a", 0.048, 0.7514, 0.8991], ["O", "4a", 0.1048, 0.649, 0.7457], ["O", "4a", 0.1048, 0.7521, 0.1965], ["O", "4a", 0.1295, 0.4466, 0.8708], ["O", "4a", 0.1356, 0.9726, 0.0822], ["O", "4a", 0.1542, 0.2028, 0.9781], ["O", "4a", 0.2195, 0.4987, 0.0285], ["O", "4a", 0.2206, 0.0453, 0.2437]], "relaxed_in": "r²SCAN", "starting_structure": "a calculated one from the Materials Project"}, "ground_state": {"method": "r²SCAN", "program": "our DFT code", "energy_above_hull_meV_per_atom": 0, "magnetic_order": "none"}, "notes_on_the_results": {"notes": ["Aligned by the mean electrostatic potential, HSE06's valence-band top lies 0.69 eV below r²SCAN's, and its conduction-band bottom 0.34 eV above r²SCAN's, whose gap is 2.19 eV with the supercell's settings. These values leave out spin–orbit coupling, which narrows the ground state's gap by 0.02 eV. Unless it is said below, a deep level stays put while those edges move, so its depth changes by that edge's shift.", "The formation energies and levels are from single points in our DFT code with r²SCAN, at the same k-point, on the structures that VASP relaxed: the perfect cell's and the defect's at a charge of +1. The elements' energies are our DFT code's too, as the chemical potentials are. The structures, the spins, the orbitals that decide which states count and the band masses are VASP's. So are r²SCAN's own gap and band edges above, and the energy by which the perfect crystal traps a carrier, which therefore compares only roughly with the energies here.", "The level (+1/0) is shallow: no deeper state of its electron was found by a search that began in PBEsol, and a hydrogen-like model with a calculated band mass of 1.5 free-electron masses binds it by roughly 0.022 eV.", "At a charge of +1, it has 4 O at 1.74 to 1.78 Å, where As had 4 O at 1.66 to 1.70 Å.", "Where Mo has a partly filled d or f shell, its levels are less sure, since r²SCAN misplaces such a shell. At a charge of −1 the extra electrons spread widely from each of the search's usual starting structures that settled in PBEsol, whose conduction band lies too low. So four distorted starting structures were relaxed again at a k-point where that band lies 0.38 eV higher. None gave a settled structure with those electrons localised in the gap. A DX centre isn't ruled out.", "O₂ is taken as no richer than at 1000 K and 1 bar, and all else is at 0 K. With the Fermi level less than 2.04 eV above the valence-band top its energy is below zero, so it would form until it had pushed the Fermi level back.", "By this method, one electron traps itself in the perfect crystal by 0.31 eV, which is more than a shallow level here binds it. So it may trap itself beside the defect too, and that level be deeper. Only the nearest neighbours are listed, so longer bonds may be left out. In such a compound of W, HSE06's gap may be too wide as well as too narrow, and the levels' depths err with it. The edges' error also passes into the formation energies of charged states, and of those with a shallow or localised carrier."]}, "run_times": {"this_property": ["Our DFT code, r²SCAN single point (52 atoms, 12 k-points): 44 s on 4 vCPUs (AMD EPYC).", "Our DFT code, HSE06 single point (52 atoms, 18 k-points): 5.4 min on 32 vCPUs (AMD EPYC).", "Our DFT code, r²SCAN single point with band energies (52 atoms, 30 k-points, bands at 4 k-points): 25 s on 16 vCPUs (AMD EPYC).", "Our DFT code, r²SCAN DFPT Γ-point phonons, permittivity and Born charges with their ground state (52 atoms, 30 k-points, further k-points of its own for the field's response): 9.4 min on 16 vCPUs (AMD EPYC).", "pydefect, finite-size charge corrections, 13 runs: 2 to 3 s each on 4 vCPUs, summing to 32 s.", "Our DFT code, r²SCAN single point, 2 runs (104 atoms, 1 k-point): 34 s (charged cell) and 38 s on 4 vCPUs (Intel Xeon).", "Its runs, timed or not, include those on the perfect crystal, and any on an element, but not those behind its hull of competing phases."]}}